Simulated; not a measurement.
{"material": "amorphous SiO₂/largely crystalline HfO₂ with an oxide layer of 50% Sm and 50% Sr", "family": "dipole layers between amorphous silica and largely crystalline hafnia", "design": {"dopant": "Sm", "codopant": "Sr", "share": 50}, "added_cations_1e14_per_cm2": {"Sm": 3.63, "Sr": 3.63}, "method": "Learned potentials made this structure. NEP89 quenched the two films, and PET-MAD relaxed them, and then, with every mass set to 25 u, melted the middle of the stack at 5000 K, held it at 3200 K for 4.5 ps, cooled it to 1400 K in 9 ps and then to 100 K, and relaxed it. r²SCAN in our DFT code at 500 eV (PAW, Γ point, dipole correction) then relaxed it for up to 12 steps, towards 0.12 eV/Å. Atoms tagged 0 stayed where the potentials put them, and those tagged 2 moved as one body. The undoped stacks' and crystalline oxides' values were calculated beforehand in our DFT code, with the same PAW files. A threshold shift is the vacuum step of a blank, which is the same stack with a layer of HfO₂, less this stack's. The learned potential is poor for open 4f shells, so it melted Y in place of Sm, and only the DFT relaxation tells the two apart. There Sm is trivalent, with its 4f electrons held in the core, so their levels are left out of the gap.", "check_against_measurements": "This method missed its check: for six elements, differences between mean shifts were 0.32 V off, where 0.25 was allowed and predicting no change gives 0.44. That supports a large change's direction, and not its size. The other quantities are unchecked. No measured shift was compared for Sm. Measured with Sr alone, in other stacks: the most negative of five caps of unknown dose (Kirsch et al., Applied Physics Letters, 2008), whose shifts were 0.25 to 0.6 V in size (Sivasubramani et al., VLSI Symposium 2007).", "limits": "There is no silicon channel, gate metal or fixed charge, and the layer was put at the interface by hand. The potentials have no explicit long-range electrostatics. PET-MAD's energies favour large dipoles more than r²SCAN's do, so it probably exaggerates differences between layers. The slab's free faces can set its gap. The melt's height is fixed by an assumed volume for each oxide, which the added thickness mostly repeats.", "note": "This is one small glass. Its step scatters from glass to glass by 0.6 to 1.2 V, depending on the layer, so only the mean of many is a prediction. A state's shares are as our DFT code divides it among the atoms, and another division would give other shares.", "caution": "Some of these results are doubtful; see the notes after them.", "zero_of_the_shifts": "The blank only adds HfO₂ to HfO₂, which should shift nothing, yet its vacuum step lies 0.26 ± 0.05 V from that of the stack with no layer, for an unknown cause. So the zero of these shifts is unsure by about that much, and those from the blank were mostly more negative than the measured ones.", "threshold_shift_of_all_cells_V": {"mean": -0.923, "standard_error": 0.067, "cells": 128, "mean_from_the_stack_with_no_layer": -0.659}, "r2SCAN": {"vacuum_step_hafnia_less_silica_eV": -0.378, "slab_gap_eV": 4.285, "highest_filled_state_shares": {"O": 0.95, "Si": 0.0, "Hf": 0.05, "Sm": 0.0, "Sr": 0.0}, "lowest_empty_state_shares": {"O": 0.64, "Si": 0.3, "Hf": 0.02, "Sm": 0.01, "Sr": 0.03}, "threshold_shift_V": -1.267, "largest_force_left_eV_per_angstrom": 0.109, "dopants": {"Sm": {"effective_coordination_number": 5.87, "oxygen_bond_angstrom": 2.367, "share_of_its_oxygens_on_Si": 0.46, "share_of_its_oxygens_on_Hf": 0.71}, "Sr": {"effective_coordination_number": 5.28, "oxygen_bond_angstrom": 2.581, "share_of_its_oxygens_on_Si": 0.5, "share_of_its_oxygens_on_Hf": 0.59}}, "Si_O_Si_bridges": 40, "oxygens_on_one_Si": 15, "O_O_bonds": 0}, "structure_from_the_learned_potentials": {"cell_angstrom": [10.5, 10.5, 29.0], "elements": "O Si Si O O Si Si O O Si O O Si O O O O O Si O O O O O O O O O Si O O Si O O O Si Si O O O Si O O O Si O O Si O O Si Si Si O Si O O O O Si O O Si Si Si O Si Si O O O O O O Hf O Hf Hf O O O O Hf Hf O Hf O O O O O O Hf Hf O O Hf Hf O O Hf O O Hf Hf O O O O Hf Hf O O Hf O O Hf O O O O O Hf O O Hf O Hf O Hf O O O O Hf O O O Hf O O O O Hf O O O O O Sm O O Sr O Sr Sm O Sr Sm Sr O Sm", "tags": "011101000001011010001111010101010000000011110111101000111001010111011001112211222121221112221211221122122221111211211122121212111222221211221121111111111111111111", "positions_angstrom": [[0.079, 10.281, 7.603], [5.018, 1.576, 13.903], [6.379, 6.18, 13.058], [0.989, 3.507, 9.76], [1.404, 2.57, 7.399], [7.004, 2.946, 9.033], [5.028, 10.358, 6.967], [2.867, 2.865, 5.289], [10.083, 4.404, 7.622], [9.795, 4.608, 6.011], [2.537, 8.238, 8.371], [5.563, 5.598, 14.434], [1.362, 2.436, 5.777], [7.969, 9.983, 11.946], [4.636, 0.045, 10.91], [9.0, 10.304, 5.444], [8.098, 3.64, 9.841], [5.268, 10.115, 8.546], [1.043, 3.939, 8.199], [8.203, 4.44, 5.66], [8.785, 9.204, 9.319], [7.828, 5.517, 13.142], [1.778, 3.727, 12.157], [1.139, 9.619, 9.669], [4.459, 1.349, 6.664], [1.372, 1.24, 11.412], [0.972, 0.906, 5.387], [4.208, 8.028, 10.455], [0.024, 10.211, 5.965], [0.282, 6.639, 12.871], [4.045, 9.175, 6.434], [4.677, 1.69, 10.857], [6.815, 3.069, 7.443], [0.403, 8.743, 5.444], [2.076, 5.134, 7.804], [9.358, 0.05, 8.655], [3.682, 5.298, 8.026], [0.218, 3.483, 5.25], [10.279, 6.094, 5.561], [7.656, 1.917, 5.324], [4.251, 6.399, 10.946], [0.286, 9.337, 11.983], [3.177, 6.381, 12.121], [3.342, 2.389, 10.26], [0.621, 7.326, 6.184], [4.004, 5.474, 9.606], [4.822, 2.194, 12.369], [5.144, 9.295, 9.978], [6.558, 8.594, 10.232], [2.228, 7.192, 5.974], [0.501, 0.022, 10.836], [4.264, 2.882, 6.135], [7.805, 0.562, 6.189], [8.265, 0.832, 7.734], [4.826, 9.554, 16.538], [5.849, 2.152, 9.782], [8.887, 7.591, 11.31], [6.435, 10.212, 6.185], [4.238, 3.925, 7.392], [10.481, 7.708, 11.72], [4.31, 6.599, 7.272], [0.764, 7.212, 10.332], [3.308, 7.849, 6.982], [1.897, 2.742, 10.937], [1.069, 8.116, 9.012], [9.833, 0.858, 9.989], [7.058, 3.302, 5.872], [8.036, 8.899, 10.784], [5.652, 5.855, 11.598], [5.545, 3.432, 5.255], [0.199, 7.421, 7.769], [5.233, 10.496, 13.726], [9.887, 5.406, 17.873], [7.201, 5.424, 19.065], [4.24, 3.833, 22.224], [0.358, 3.836, 23.698], [5.799, 9.262, 19.671], [4.331, 6.502, 15.729], [5.655, 5.588, 21.741], [3.126, 5.582, 21.936], [2.8, 0.331, 23.746], [0.214, 8.837, 17.803], [6.903, 2.082, 23.324], [0.404, 5.574, 19.598], [8.377, 5.583, 21.936], [6.904, 9.081, 23.324], [8.696, 0.974, 15.549], [9.492, 3.809, 20.055], [6.55, 2.867, 17.966], [8.049, 7.331, 23.748], [5.609, 3.836, 23.696], [5.653, 2.086, 21.739], [10.062, 2.716, 15.729], [1.655, 9.08, 23.326], [1.629, 0.905, 18.451], [8.412, 3.839, 16.234], [1.654, 5.582, 23.326], [4.241, 7.333, 22.225], [9.038, 8.592, 14.985], [0.006, 4.083, 14.37], [1.654, 2.082, 23.324], [0.358, 0.335, 23.697], [3.953, 2.407, 17.725], [9.492, 3.833, 22.224], [9.49, 7.334, 22.224], [0.358, 7.337, 23.7], [0.404, 2.086, 21.74], [4.266, 0.318, 20.095], [9.384, 2.156, 17.964], [9.936, 9.814, 16.19], [5.394, 5.707, 19.545], [3.127, 9.082, 21.936], [2.039, 6.296, 18.803], [7.534, 1.141, 17.255], [8.05, 0.331, 23.747], [1.286, 3.079, 16.71], [8.437, 4.117, 18.275], [4.531, 3.912, 20.003], [2.799, 7.329, 23.749], [3.126, 2.084, 21.935], [7.431, 8.305, 19.405], [8.376, 9.083, 21.936], [2.445, 1.343, 16.585], [2.8, 3.832, 23.75], [9.886, 7.288, 20.126], [9.49, 0.333, 22.223], [4.729, 8.909, 18.025], [5.141, 2.017, 19.386], [3.788, 1.969, 14.943], [4.239, 0.333, 22.223], [5.608, 0.337, 23.697], [0.405, 5.587, 21.742], [8.376, 2.084, 21.934], [5.608, 7.336, 23.7], [9.284, 9.018, 19.272], [0.405, 9.086, 21.74], [1.464, 3.704, 19.508], [4.736, 5.598, 17.594], [6.905, 5.582, 23.326], [5.655, 9.086, 21.741], [4.585, 7.463, 20.127], [6.632, 0.603, 19.138], [8.05, 3.832, 23.748], [0.322, 2.023, 19.48], [5.265, 8.335, 15.567], [2.77, 7.125, 14.79], [5.952, 0.216, 16.434], [3.328, 4.677, 15.635], [3.295, 10.023, 16.299], [1.997, 5.243, 13.702], [0.743, 0.791, 15.595], [6.277, 2.351, 14.555], [9.457, 4.583, 11.701], [8.475, 9.917, 17.589], [3.707, 8.704, 13.193], [5.274, 3.487, 16.004], [6.29, 7.796, 13.173], [2.381, 8.875, 19.053], [2.702, 4.403, 17.857], [9.14, 6.036, 15.111], [9.711, 0.312, 20.107], [7.24, 9.568, 13.957]]}, "structure_after_r2SCAN": {"cell_angstrom": [10.5, 10.5, 29.0], "elements": "O Si Si O O Si Si O O Si O O Si O O O O O Si O O O O O O O O O Si O O Si O O O Si Si O O O Si O O O Si O O Si O O Si Si Si O Si O O O O Si O O Si Si Si O Si Si O O O O O O Hf O Hf Hf O O O O Hf Hf O Hf O O O O O O Hf Hf O O Hf Hf O O Hf O O Hf Hf O O O O Hf Hf O O Hf O O Hf O O O O O Hf O O Hf O Hf O Hf O O O O Hf O O O Hf O O O O Hf O O O O O Sm O O Sr O Sr Sm O Sr Sm Sr O Sm", "tags": "011101000001011010001111010101010000000011110111101000111001010111011001112211222121221112221211221122122221111211211122121212111222221211221121111111111111111111", "positions_angstrom": [[0.079, 10.281, 7.603], [4.909, 1.834, 13.624], [6.483, 6.471, 12.906], [0.932, 3.539, 9.757], [1.404, 2.57, 7.399], [7.008, 2.963, 9.024], [5.028, 10.358, 6.967], [2.867, 2.865, 5.289], [10.083, 4.404, 7.622], [9.795, 4.608, 6.011], [2.537, 8.238, 8.371], [5.743, 5.95, 14.333], [1.362, 2.436, 5.777], [7.98, 10.262, 11.796], [4.557, 0.093, 10.839], [9.0, 10.304, 5.444], [8.097, 3.654, 9.835], [5.268, 10.115, 8.546], [1.043, 3.939, 8.199], [8.203, 4.44, 5.66], [8.795, 9.21, 9.305], [7.905, 5.764, 12.974], [1.97, 3.782, 12.06], [1.188, 9.662, 9.652], [4.459, 1.349, 6.664], [1.408, 1.307, 11.391], [0.972, 0.906, 5.387], [4.204, 8.071, 10.371], [0.024, 10.211, 5.965], [0.317, 6.804, 12.9], [4.045, 9.175, 6.434], [4.592, 1.728, 10.658], [6.815, 3.069, 7.443], [0.403, 8.743, 5.444], [2.076, 5.134, 7.804], [9.358, 0.05, 8.655], [3.682, 5.298, 8.026], [0.218, 3.483, 5.25], [10.279, 6.094, 5.561], [7.656, 1.917, 5.324], [4.26, 6.471, 10.902], [0.38, 9.439, 11.98], [3.176, 6.507, 12.061], [3.261, 2.36, 9.984], [0.621, 7.326, 6.184], [4.004, 5.488, 9.601], [4.663, 2.398, 12.097], [5.145, 9.332, 9.968], [6.569, 8.679, 10.234], [2.228, 7.192, 5.974], [0.546, 0.092, 10.8], [4.264, 2.882, 6.135], [7.805, 0.562, 6.189], [8.265, 0.832, 7.734], [4.819, 10.0, 16.238], [5.843, 2.121, 9.677], [8.892, 7.785, 11.38], [6.435, 10.212, 6.185], [4.238, 3.925, 7.392], [10.482, 7.826, 11.732], [4.31, 6.599, 7.272], [0.715, 7.286, 10.336], [3.308, 7.849, 6.982], [1.937, 2.788, 10.855], [1.063, 8.151, 9.006], [9.871, 0.892, 9.949], [7.058, 3.302, 5.872], [8.028, 9.037, 10.79], [5.681, 6.003, 11.531], [5.545, 3.432, 5.255], [0.199, 7.421, 7.769], [4.983, 10.74, 13.533], [9.892, 5.772, 17.504], [7.256, 5.862, 18.731], [4.24, 4.289, 21.928], [0.358, 4.291, 23.402], [5.756, 9.677, 19.383], [4.438, 6.918, 15.542], [5.655, 6.044, 21.445], [3.126, 6.038, 21.64], [2.8, 0.787, 23.451], [0.219, 9.27, 17.609], [6.904, 2.538, 23.028], [0.358, 6.012, 19.281], [8.377, 6.039, 21.64], [6.904, 9.537, 23.029], [8.703, 1.282, 15.312], [9.443, 4.221, 19.756], [6.618, 3.248, 17.775], [8.049, 7.787, 23.452], [5.609, 4.292, 23.4], [5.653, 2.541, 21.443], [10.049, 2.988, 15.483], [1.655, 9.536, 23.03], [1.645, 1.385, 18.174], [8.286, 4.124, 15.931], [1.654, 6.037, 23.031], [4.241, 7.789, 21.93], [9.094, 8.905, 14.788], [-0.104, 4.239, 14.027], [1.654, 2.538, 23.028], [0.359, 0.791, 23.402], [4.023, 2.743, 17.469], [9.492, 4.288, 21.928], [9.491, 7.79, 21.929], [0.358, 7.793, 23.404], [0.404, 2.542, 21.445], [4.275, 0.766, 19.814], [9.436, 2.56, 17.649], [9.97, 10.153, 15.956], [5.483, 6.189, 19.306], [3.127, 9.538, 21.64], [1.977, 6.769, 18.557], [7.58, 1.491, 17.066], [8.05, 0.787, 23.451], [1.353, 3.537, 16.284], [8.432, 4.508, 17.978], [4.546, 4.386, 19.677], [2.799, 7.785, 23.453], [3.126, 2.54, 21.639], [7.378, 8.699, 19.141], [8.376, 9.539, 21.64], [2.484, 1.788, 16.296], [2.8, 4.288, 23.454], [9.843, 7.706, 19.832], [9.49, 0.789, 21.927], [4.678, 9.387, 17.731], [5.18, 2.45, 19.132], [3.788, 2.412, 14.671], [4.24, 0.789, 21.928], [5.608, 0.793, 23.401], [0.406, 6.043, 21.446], [8.377, 2.54, 21.638], [5.608, 7.792, 23.404], [9.239, 9.437, 19.034], [0.405, 9.542, 21.444], [1.406, 4.151, 19.241], [4.75, 6.212, 17.431], [6.905, 6.037, 23.03], [5.655, 9.542, 21.446], [4.563, 7.915, 19.842], [6.656, 0.986, 18.886], [8.05, 4.287, 23.453], [0.324, 2.447, 19.22], [5.359, 8.764, 15.332], [2.804, 7.452, 14.702], [5.972, 0.654, 16.158], [3.576, 5.031, 15.447], [3.299, 10.459, 15.935], [2.066, 5.315, 13.678], [0.756, 1.158, 15.359], [6.31, 2.489, 14.095], [9.466, 4.598, 11.679], [8.459, 10.244, 17.321], [3.445, 8.983, 12.966], [5.59, 3.866, 15.626], [6.376, 8.078, 12.963], [2.366, 9.28, 18.816], [2.827, 4.823, 17.668], [9.203, 6.39, 14.91], [9.68, 0.764, 19.811], [7.158, 9.985, 13.889]]}, "notes_on_the_results": {"known_limit": "Where our DFT code holds a lanthanide's 4f shell in the core, it uses pslibrary's PAW files with an added f projector. That projector was set by agreement with VASP, so a repeat in VASP isn't wholly independent. "}, "run_times": ["melt and quench of 2 cells with the learned potential PET-MAD, 64 runs (162 atoms): 2,085 to 5,682 s each on 4 vCPUs (AMD EPYC, Intel Xeon).", "r²SCAN relaxation in our DFT code, 128 runs (162 atoms): 158 to 825 s each on 16 vCPUs (AMD EPYC, Intel Xeon).", "HSE06 single point in our DFT code, 4 runs (162 atoms): 717 to 1,024 s each on 16 vCPUs (Intel Xeon)."]}